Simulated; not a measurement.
{"formula": "ScAsSe", "space_group": "Pnma", "property": "refractive index and optical absorption", "method": {"name": "r²SCAN by independent particles, moved to HSE06's gap, without excitons, local fields, phonons or spin–orbit coupling", "program": "dft", "known_error": "In our tests on 54 crystals with direct gaps over 1.2 eV, it missed the refractive index measured below the gap by 3% on average, while Abbe numbers were about a quarter too high, and absorption near the edge was often only half the measured."}, "notes": ["Coordinates of k are in the reciprocal axes of the conventional cell."], "caution": "The crystal's structure or ground state is in some doubt; see the notes after the results.", "values": {"refractive_index_at_long_wavelengths": 4.16, "electronic_permittivity": 17.3, "refractive_index_at_589_nm": 4.59, "refractive_index_at_589_nm_by_polarisation": {"along a": 5.08, "along b": 4.69, "along c": 3.99}, "birefringence_at_long_wavelengths": 0.709, "birefringence_at_589_nm": 1.098, "abbe_number": null, "onset_of_direct_absorption_at_1_per_μm_eV": 1.11, "onset_above_band_gap_eV": 0.69, "onset_of_direct_absorption_at_10_per_μm_eV": 1.36, "direct_absorption_at_589_nm_per_μm": 30, "efficiency_of_an_ideal_solar_cell_0.5_μm_thick_by_direct_absorption_percent": 6.6}, "structure": {"cell": {"a": 6.941, "b": 3.717, "c": 9.21}, "sites": [["Sc", "4c", 0.2229, 0.25, 0.164], ["As", "4c", 0.1069, 0.25, 0.4592], ["Se", "4c", 0.076, 0.25, 0.8462]], "relaxed_in": "r²SCAN", "starting_structure": "a calculated one from the Alexandria database"}, "ground_state": {"method": "r²SCAN", "program": "dft", "energy_above_hull_meV_per_atom": 87, "magnetic_order": "none"}, "notes_on_the_results": {"notes": ["Every transition is moved up by 0.30 eV, which makes the least direct gap 1.07 eV, as in HSE06. The band gap in HSE06 is 0.42 eV, and without phonons nothing is absorbed between the two.", "The transition across r²SCAN's least direct gap, at a point near k = (0.23, 0, 0.07), is weak: its Kane energy 2|p|²/m is 0.03 eV, as a mean over polarisations (0.01 along a, 0.00 along b and 0.10 along c). The first transition at that point whose mean Kane energy is 1 eV or more lies 0.63 eV higher.", "The polarisations' onsets lie close together: their spread, from where one reaches 1 per μm to where all do, is 0.05 eV.", "Up to 8 eV, the mean ε₂, smoothed, has a peak of 22 at 3.3 eV.", "Light of 589 nm lies above the direct gap, so the index there is the real part of a complex one, which we haven't tested and which can change fast with the wavelength. The mean index doesn't rise from 656 nm to 486, where it is 4.62 and 4.58, so it has no Abbe number.", "Sunlight (AM1.5G) offers 66.8 mA/cm² above the band gap of 0.42 eV, of which a film 500 nm thick on a mirror, with no reflection at its front, absorbs 43.9 by direct transitions. With only the radiative loss of a perfect absorber with that gap, a film's efficiency would be 6.6%. With so indirect a gap a real film also absorbs with a phonon's help, as silicon does, and could be far more efficient.", "The onsets share the error of HSE06's gap. In our tests on 27 semiconductors to which it gave under 1 eV, HSE06 missed the measured gap by 0.2 eV on average.", "The remaining notes are on the crystal's structure and ground state.", "Another structure of this formula, one built by analogy in space group P4/nmm, lies 24 meV per atom below the crystal.", "In r²SCAN, a gap as narrow as this crystal's is often half the real one, or less."]}, "run_times": {"this_property": ["HSE06 single point with band energies, 2 runs (12 atoms, 72 k-points): 38 s (bands at 1 k-point) and 46 s (bands at 6 k-points) on 16 vCPUs (AMD EPYC).", "r²SCAN single point with independent-particle optics, 2 runs (12 atoms, 144 k-points): 30 s (1 k-point for the optics, 38 empty bands) and 14 min (67 empty bands) on 4 vCPUs (AMD EPYC).", "Together these used 80 vCPU-minutes."]}}